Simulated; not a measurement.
{"formula": "K2TlInCl6", "space_group": "R3", "property": "orbital make-up of the electronic states", "method": {"name": "r²SCAN+rVV10, with Löwdin's projections of the states", "program": "our DFT code", "known_error": "In our tests on 61 crystals, our DFT code and VASP agreed within 0.05 eV on a centre and 1 point on a share nine times in ten, but another choice of orbitals often changes a share by 10 to 60% of itself, and typically moves a centre by 0.1 eV, or by 0.3 for an early metal's d and 0.7 for a metal's p."}, "notes": ["Our DFT code projects the states on free atoms' orbitals, made orthogonal by Löwdin's method, and our own script averages over energy, so counts and shares are approximate.", "A shell's centre is the mean energy of the middle 80% of its filled states, over all its element's atoms, and its marks are the means around their 10% and 90% points. Its count includes its share of the bonds, so a formally empty shell has one too.", "Energies are from the valence-band top, and states are counted down to −17 eV. A shell may have gaps between its marks, so its centre is a mean and needn't be a level. Weight in a distant band can pull a mark far out, and the centre too.", "The shares of the highest filled and the lowest empty state are means over any states that are degenerate with them. Those within 0.3 eV can differ, since a flatter band nearby can outweigh that state.", "The rest of the states lies in shells that aren't named, such as most elements' outer s, or in no orbital, as between the atoms. Most metals' empty p shells aren't projected on, so their neighbours' counts and shares take in part of that weight.", "These states are calculated without spin–orbit coupling, which would split In 5p and Tl 6p.", "The remaining notes are on the crystal's structure and ground state.", "Without spin–orbit coupling, the gap in r²SCAN+rVV10 of a halide of Tl or Pb is typically about 10% too narrow."], "values": {"filled_shells": {"K 3p": {"electrons_per_atom": 6.0, "centre_eV": -11.96, "lower_mark_eV": -12.0, "upper_mark_eV": -11.9}, "Tl 6s": {"electrons_per_atom": 1.9, "centre_eV": -2.81, "lower_mark_eV": -4.8, "upper_mark_eV": -0.1}, "Tl 6p": {"electrons_per_atom": 0.8, "centre_eV": null, "lower_mark_eV": null, "upper_mark_eV": -1.5}, "In 5s": {"electrons_per_atom": 0.8, "centre_eV": -6.5, "lower_mark_eV": -14.6, "upper_mark_eV": -4.4}, "In 5p": {"electrons_per_atom": 1.4, "centre_eV": null, "lower_mark_eV": null, "upper_mark_eV": -2.6}, "Cl 3p": {"electrons_per_atom": 5.5, "centre_eV": -1.76, "lower_mark_eV": -3.5, "upper_mark_eV": -1.0}}, "shares_within_0.3_eV_of_the_valence_band_top_percent": {"Cl 3p": 64, "Tl 6s": 32, "In 5p": 1, "the rest": 2}, "shares_within_0.3_eV_of_the_conduction_band_bottom_percent": {"In 5s": 42, "Cl 3p": 26, "Tl 6p": 19, "the rest": 13}, "shares_of_the_highest_filled_state_percent": {"Cl 3p": 65, "Tl 6s": 33, "the rest": 2}, "shares_of_the_lowest_empty_state_percent": {"In 5s": 41, "Tl 6p": 24, "Cl 3p": 23, "the rest": 12}}, "structure": {"cell": {"a": 7.591, "c": 18.61}, "sites": [["K", "3a", 0, 0, 0], ["K", "3a", 0, 0, 0.4876], ["Tl", "3a", 0, 0, 0.2133], ["In", "3a", 0, 0, 0.7047], ["Cl", "9b", 0.035, 0.4139, 0.4451], ["Cl", "9b", 0.0807, 0.6939, 0.2888]], "relaxed_in": "r²SCAN+rVV10", "starting_structure": "a calculated one from the Alexandria database"}, "ground_state": {"method": "r²SCAN+rVV10", "program": "our DFT code", "energy_above_hull_meV_per_atom": 48, "magnetic_order": "none"}, "notes_on_the_results": {"notes": ["Part of Tl 6p lies far down, among the s bands, which pull its lower mark down to −14.4 eV, and can pull its centre too, which comes out at −4.70 eV, so neither is given as a value.", "Part of In 5p lies far down, among the s bands, which pull its lower mark down to −14.2 eV, and can pull its centre too, which comes out at −7.40 eV, so neither is given as a value.", "The highest energy at which K 3p holds most of the states is −11.84 eV, and the next band begins 2.30 eV above that."]}, "run_times": {"this_property": ["Our DFT code, r²SCAN+rVV10 single point with density of states (10 atoms, 4×4×4 k-mesh, 9×9×9 k-mesh for the density of states): 40 s on 16 vCPUs (Intel Xeon)."]}}